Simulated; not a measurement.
{"formula": "Mn9Al2Si8O24(OH)8", "space_group": "P-1", "property": "electric field gradients and quadrupole couplings", "method": {"name": "r²SCAN+U (U = 1.7 eV on Mn)", "program": "dft", "known_error": "In our tests on 74 crystals, none a known magnet or with a U, 83 quadrupole couplings lay typically 10% from the measured ones, but small ones can be far off, and in four salts with nearly degenerate d orbitals Fe's Mössbauer splittings were mostly 1.6 to 3 times too large."}, "notes": ["The gradients are for atoms at rest. Vzz is the tensor's principal value of largest size. A coupling is the size of eQVzz/h, for the isotope's tabulated quadrupole moment Q (Stone, IAEA, INDC(NDS)-0833, 2021). A site's number counts its element's sites in the structure's order.", "The gradients are those of the magnetic state, whose order, uneven filling of the orbitals or slight distortion can give a site a gradient or an asymmetry that the structure's symmetry forbids. Where it makes a site's atoms differ, the largest is given. An NQR line leaves out the hyperfine field of that order, which would split it.", "Our tests had no ²H. Where water or a CH₃, NH₃ or NH₄ group turns, a measured coupling is an average, and can be far smaller.", "The remaining notes are on the crystal's structure and ground state.", "In our tests on oxides of divalent Mn or Ni, the gap in r²SCAN with a U was mostly too narrow, by up to 1.8 eV.", "r²SCAN+U can choose the wrong magnetic order, or give one to a crystal that really has none."], "caution": "Some of these results are doubtful; see the notes after them.", "structure": {"cell": {"a": 7.641, "b": 8.347, "c": 10.38, "alpha": 104.15, "beta": 104.57, "gamma": 93.93}, "sites": [["Mn", "1a", 0, 0, 0], ["Mn", "2i", 0.1203, 0.1635, 0.5568], ["Mn", "2i", 0.1394, 0.3904, 0.0718], ["Mn", "2i", 0.4195, 0.1645, 0.2015], ["Mn", "2i", 0.446, 0.4289, 0.7262], ["Al", "2i", 0.267, 0.7794, 0.1316], ["H", "2i", 0.0221, 0.3254, 0.8074], ["H", "2i", 0.1362, 0.9891, 0.2705], ["H", "2i", 0.3891, 0.5739, 0.9895], ["H", "2i", 0.5007, 0.0159, 0.6264], ["Si", "2i", 0.1797, 0.7429, 0.7991], ["Si", "2i", 0.2062, 0.4321, 0.398], ["Si", "2i", 0.3024, 0.8098, 0.4523], ["Si", "2i", 0.3137, 0.1141, 0.8575], ["O", "2i", 0.011, 0.6284, 0.6754], ["O", "2i", 0.0543, 0.6381, 0.1323], ["O", "2i", 0.1214, 0.7674, 0.9436], ["O", "2i", 0.1396, 0.9252, 0.4421], ["O", "2i", 0.1766, 0.9829, 0.1883], ["O", "2i", 0.1995, 0.9267, 0.7695], ["O", "2i", 0.2275, 0.6322, 0.4673], ["O", "2i", 0.2472, 0.1652, 0.9983], ["O", "2i", 0.2552, 0.2422, 0.7638], ["O", "2i", 0.2734, 0.3442, 0.5199], ["O", "2i", 0.3133, 0.3958, 0.2791], ["O", "2i", 0.3555, 0.5761, 0.0738], ["O", "2i", 0.3651, 0.6622, 0.8054], ["O", "2i", 0.3851, 0.7872, 0.3204], ["O", "2i", 0.4661, 0.8932, 0.5967], ["O", "2i", 0.471, 0.9053, 0.1162]], "relaxed_in": "r²SCAN+U (U = 1.7 eV on Mn)", "starting_structure": "a measured one from the Crystallography Open Database"}, "values": {"sites": {"Mn1": {"Vzz_1e21_V_per_m2": -5.09, "asymmetry": 0.39, "isotope": "55Mn", "quadrupole_coupling_size_MHz": 40.6, "highest_NQR_line_MHz": 11.9}, "Mn2": {"Vzz_1e21_V_per_m2": 6.87, "asymmetry": 0.82, "isotope": "55Mn", "quadrupole_coupling_size_MHz": 54.8, "highest_NQR_line_MHz": 14.9}, "Mn3": {"Vzz_1e21_V_per_m2": 3.45, "asymmetry": 0.2, "isotope": "55Mn", "quadrupole_coupling_size_MHz": 27.5, "highest_NQR_line_MHz": 8.19}, "Mn4": {"Vzz_1e21_V_per_m2": -2.77, "asymmetry": 0.4, "isotope": "55Mn", "quadrupole_coupling_size_MHz": 22.1, "highest_NQR_line_MHz": 6.43}, "Mn5": {"Vzz_1e21_V_per_m2": 2.68, "asymmetry": 0.46, "isotope": "55Mn", "quadrupole_coupling_size_MHz": 21.3, "highest_NQR_line_MHz": 6.16}, "Al": {"Vzz_1e21_V_per_m2": 1.15, "asymmetry": 0.75, "Vzz_axis": "towards a neighbouring O", "isotope": "27Al", "quadrupole_coupling_size_MHz": 4.08, "highest_NQR_line_MHz": 1.13}, "H1": {"Vzz_1e21_V_per_m2": 4.02, "asymmetry": 0.03, "isotope": "2H", "quadrupole_coupling_size_MHz": 0.278, "highest_NQR_line_MHz": 0.21}, "H2": {"Vzz_1e21_V_per_m2": 3.95, "asymmetry": 0.03, "isotope": "2H", "quadrupole_coupling_size_MHz": 0.273, "highest_NQR_line_MHz": 0.207}, "H3": {"Vzz_1e21_V_per_m2": 4.1, "asymmetry": 0.02, "isotope": "2H", "quadrupole_coupling_size_MHz": 0.283, "highest_NQR_line_MHz": 0.214}, "H4": {"Vzz_1e21_V_per_m2": 2.99, "asymmetry": 0.08, "isotope": "2H", "quadrupole_coupling_size_MHz": 0.207, "highest_NQR_line_MHz": 0.159}, "Si1": {"Vzz_1e21_V_per_m2": -2.23, "asymmetry": 0.2}, "Si2": {"Vzz_1e21_V_per_m2": -2.39, "asymmetry": 0.37}, "Si3": {"Vzz_1e21_V_per_m2": -1.28, "asymmetry": 0.83}, "Si4": {"Vzz_1e21_V_per_m2": 2.56, "asymmetry": 0.27}, "O1": {"Vzz_1e21_V_per_m2": 8.93, "asymmetry": 0.08, "isotope": "17O", "quadrupole_coupling_size_MHz": 5.53, "highest_NQR_line_MHz": 1.66}, "O2": {"Vzz_1e21_V_per_m2": 11.4, "asymmetry": 0.3, "isotope": "17O", "quadrupole_coupling_size_MHz": 7.07, "highest_NQR_line_MHz": 2.08}, "O3": {"Vzz_1e21_V_per_m2": 4.29, "asymmetry": 0.53, "isotope": "17O", "quadrupole_coupling_size_MHz": 2.66, "highest_NQR_line_MHz": 0.76}, "O4": {"Vzz_1e21_V_per_m2": 4.9, "asymmetry": 0.72, "isotope": "17O", "quadrupole_coupling_size_MHz": 3.03, "highest_NQR_line_MHz": 0.841}, "O5": {"Vzz_1e21_V_per_m2": 10.9, "asymmetry": 0.27, "isotope": "17O", "quadrupole_coupling_size_MHz": 6.76, "highest_NQR_line_MHz": 2.0}, "O6": {"Vzz_1e21_V_per_m2": 8.08, "asymmetry": 0.41, "isotope": "17O", "quadrupole_coupling_size_MHz": 5.0, "highest_NQR_line_MHz": 1.46}, "O7": {"Vzz_1e21_V_per_m2": 8.32, "asymmetry": 0.11, "isotope": "17O", "quadrupole_coupling_size_MHz": 5.15, "highest_NQR_line_MHz": 1.54}, "O8": {"Vzz_1e21_V_per_m2": 4.84, "asymmetry": 0.07, "isotope": "17O", "quadrupole_coupling_size_MHz": 3.0, "highest_NQR_line_MHz": 0.898}, "O9": {"Vzz_1e21_V_per_m2": 4.78, "asymmetry": 0.49, "isotope": "17O", "quadrupole_coupling_size_MHz": 2.96, "highest_NQR_line_MHz": 0.851}, "O10": {"Vzz_1e21_V_per_m2": -5.11, "asymmetry": 0.97, "isotope": "17O", "quadrupole_coupling_size_MHz": 3.16, "highest_NQR_line_MHz": 0.84}, "O11": {"Vzz_1e21_V_per_m2": 4.05, "asymmetry": 0.15, "isotope": "17O", "quadrupole_coupling_size_MHz": 2.5, "highest_NQR_line_MHz": 0.748}, "O12": {"Vzz_1e21_V_per_m2": 11.6, "asymmetry": 0.21, "isotope": "17O", "quadrupole_coupling_size_MHz": 7.2, "highest_NQR_line_MHz": 2.14}, "O13": {"Vzz_1e21_V_per_m2": 4.62, "asymmetry": 0.93, "isotope": "17O", "quadrupole_coupling_size_MHz": 2.86, "highest_NQR_line_MHz": 0.765}, "O14": {"Vzz_1e21_V_per_m2": 5.18, "asymmetry": 0.22, "isotope": "17O", "quadrupole_coupling_size_MHz": 3.21, "highest_NQR_line_MHz": 0.953}, "O15": {"Vzz_1e21_V_per_m2": 10.3, "asymmetry": 0.96, "isotope": "17O", "quadrupole_coupling_size_MHz": 6.36, "highest_NQR_line_MHz": 1.69}, "O16": {"Vzz_1e21_V_per_m2": 5.89, "asymmetry": 0.7, "isotope": "17O", "quadrupole_coupling_size_MHz": 3.64, "highest_NQR_line_MHz": 1.01}}}, "ground_state": {"method": "r²SCAN+U", "program": "dft", "energy_above_hull_meV_per_atom": 0, "magnetic_order": "ferrimagnetic", "kind_of_order_is_decided_in_this_method": false}, "notes_on_the_results": {"notes": ["By Löwdin's projections, Al's p orbital along the axis of Vzz holds 0.43 electrons, and the two across it 0.43 each on average. These counts move charge from anions to cations, so they compare only between sites with like neighbours, and to about 0.03 electron. In our tests an imbalance of under 0.2 electron followed the gradient poorly.", "Where the asymmetry is near 1, Vzz's sign and axis say little.", "The remaining notes are on the crystal's structure and ground state.", "The magnetic order is undecided, since the lowest states are too close to rank with confidence."]}, "run_times": {"this_property": ["r²SCAN+U single point with electric field gradients (59 atoms, 96 k-points, spin-polarised): 7.3 min on 16 vCPUs (AMD EPYC).", "r²SCAN+U single point (59 atoms, 96 k-points, spin-polarised): 9.6 min on 16 vCPUs (AMD EPYC).", "Together these used 4.5 vCPU-hours."]}}